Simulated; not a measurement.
{"formula": "La3AuGa3Ge2", "space_group": "P-62m", "property": "optical response and colour of a metal", "method": {"name": "r²SCAN", "program": "dft", "known_error": "In our tests on 21 metals, its reflectance near 633 nm missed the measured one by 4 percentage points in the median, but by 19 to 28 in copper, TiN and AuAl₂, and in an earlier test by 38 in VN."}, "notes": ["The spectrum is that of independent particles, without local fields or spin–orbit coupling. The free electrons' damping isn't calculated, but taken as 0.1 eV. The transitions between bands are smeared by 0.1 eV, and their lifetimes, which would smooth peaks and dips, are left out.", "A reflectance is a flat surface's at normal incidence, and the colour is that of its mirror reflection in daylight. They and ε are means over polarisations. The film is free-standing and has that mean ε, and the sunlight is AM1.5G. The sphere is far smaller than the wavelength, and a value for a range is a mean over photon energy. The dip is the lowest clear local minimum from 390 to 750 nm, and its place is only rough.", "r²SCAN misplaces the f levels of La, so the transitions from or to them are unreliable.", "The lowest plasmon is taken as the first energy at which ε₁ rises through zero with an ε₂ under 2, or under 5 if that zero is sharp. The strongest peak of energy loss can lie far higher. Over 8 eV ε₁ often grazes zero, so the plasmon can be many eV wide, and another zero could have counted. Its energy hasn't been tested against measurement."], "values": {"unscreened_plasma_energy_of_free_electrons_eV": 2.83, "least_unscreened_plasma_energy_over_polarisations_eV": 2.46, "polarisation_of_plasmon_and_onset": "across c", "lowest_plasmon_eV": 13.45, "interband_onset_eV": null, "reflectance_percent": {"450 nm": 57, "550 nm": 60, "633 nm": 58, "650 nm": 58}, "permittivity_at_633_nm": {"ε1": 1.6, "ε2": 28}, "dip_in_reflectance": {"wavelength_nm": 500, "reflectance_percent": 55}, "interband_ε2": {"0.5 eV": 72, "0.75 eV": 36, "1 eV": 28, "1.25 eV": 33, "1.5 eV": 32, "2 eV": 28, "3 eV": 19, "5 eV": 6.5}, "colour_CIELAB": {"L*": 81, "a*": 0, "b*": 2, "C*": 2}, "sunlight_absorbed_by_an_opaque_piece_percent": 41, "daylight_through_a_10_nm_film_percent": 17, "width_of_hyperbolic_range_eV": 0.0, "absorption_of_a_small_sphere_in_water_um2_per_um3": {"400 to 700 nm": 12, "700 to 1350 nm": 3.8}, "mean_interband_ε2_from_800_to_2500_nm": 36}, "structure": {"cell": {"a": 7.397, "c": 4.418}, "sites": [["La", "3f", 0.4111, 0, 0], ["Au", "1a", 0, 0, 0], ["Ga", "3g", 0.7685, 0, 0.5], ["Ge", "2d", "1/3", "2/3", 0.5]], "relaxed_in": "r²SCAN", "starting_structure": "a guess, made by putting other elements into a known structure and scaling its cell"}, "ground_state": {"method": "r²SCAN", "program": "dft", "energy_above_hull_meV_per_atom": 147, "magnetic_order": "none"}, "notes_on_the_results": {"notes": ["The free electrons' plasma energy is 2.83 eV (3.0 across c and 2.5 along c). The plasmon is given for light polarised across c, where the crystal conducts best. That polarisation's ε₁ first rises through zero at 0.30 eV, but with an ε₂ of 93 that is too damped to count as a plasmon. The lowest zero that is sharp, or has little loss, is the plasmon at 13.45 eV.", "Up to 8 eV, the mean ε₂ of the transitions between bands has a local peak of 78 at 0.4 eV. For light polarised across c, the ε₂ of the transitions between bands is already over 1 at 0.3 eV, the lowest energy that is looked at, so no onset is given. A clear window, in which it stays under 1 just above the plasmon, is looked for only where the plasmon lies under 5 eV.", "At 633 nm, depending on the polarisation, it reflects 60% across c and 55% along c, a contrast of 5 points.", "The absorption of a small sphere of it in water has no strong, clear peak between 0.5 and 5 eV, but rises to 80 μm² per μm³ by 5 eV. The sphere's plasmon needs ε₁ near −3.5 and a small ε₂.", "From 2.34 eV to 3.04 eV, ε₁ is negative for one polarisation and positive for another, and that is the widest of several such stretches. But to count as hyperbolic it has to be larger in size than ε₂ in both, and no such range is 0.05 eV wide. Within that stretch it comes nearest at 2.47 eV, where ε is −4.0 + 22i across c and 2.8 + 16i along c."]}, "run_times": {"this_property": ["r²SCAN single point with independent-particle optics (9 atoms, 360 k-points, 156 bands, k·p interpolation between the k-points): 1.9 min on 4 vCPUs (AMD EPYC)."]}}